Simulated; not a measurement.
{"material": "amorphous SiO₂/largely crystalline HfO₂ with an oxide layer of 50% Mo and 50% Pm", "family": "dipole layers between amorphous silica and largely crystalline hafnia", "design": {"dopant": "Mo", "codopant": "Pm", "share": 50}, "added_cations_1e14_per_cm2": {"Mo": 3.63, "Pm": 3.63}, "method": "Learned potentials made this structure. NEP89 quenched the two films, and PET-MAD relaxed them, and then, with every mass set to 25 u, melted the middle of the stack at 5000 K, held it at 3200 K for 4.5 ps, cooled it to 1400 K in 9 ps and then to 100 K, and relaxed it. r²SCAN in our DFT code at 500 eV (PAW, Γ point, dipole correction) then relaxed it for up to 12 steps, towards 0.12 eV/Å. Atoms tagged 0 stayed where the potentials put them, and those tagged 2 moved as one body. The undoped stacks' and crystalline oxides' values were calculated beforehand in our DFT code, with the same PAW files. A threshold shift is the vacuum step of a blank, which is the same stack with a layer of HfO₂, less this stack's. The learned potential is poor for open 4f shells, so it melted La in place of Pm, and only the DFT relaxation tells the two apart. There Pm is trivalent, with its 4f electrons held in the core, so their levels are left out of the gap.", "check_against_measurements": "This method missed its check: for six elements, differences between mean shifts were 0.32 V off, where 0.25 was allowed and predicting no change gives 0.44. That supports a large change's direction, and not its size. The other quantities are unchecked. No measured shift was compared for Mo. No measured shift was compared for Pm.", "limits": "There is no silicon channel, gate metal or fixed charge, and the layer was put at the interface by hand. The potentials have no explicit long-range electrostatics. PET-MAD's energies favour large dipoles more than r²SCAN's do, so it probably exaggerates differences between layers. The slab's free faces can set its gap. The melt's height is fixed by an assumed volume for each oxide, which the added thickness mostly repeats.", "note": "This is one small glass. Its step scatters from glass to glass by 0.6 to 1.2 V, depending on the layer, so only the mean of many is a prediction. A state's shares are as our DFT code divides it among the atoms, and another division would give other shares.", "caution": "Some of these results are doubtful; see the notes after them.", "zero_of_the_shifts": "The blank only adds HfO₂ to HfO₂, which should shift nothing, yet its vacuum step lies 0.26 ± 0.05 V from that of the stack with no layer, for an unknown cause. So the zero of these shifts is unsure by about that much, and those from the blank were mostly more negative than the measured ones.", "threshold_shift_of_all_cells_V": {"mean": -0.366, "standard_error": 0.074, "cells": 124, "mean_from_the_stack_with_no_layer": -0.095}, "r2SCAN": {"vacuum_step_hafnia_less_silica_eV": -0.804, "slab_gap_eV": 2.351, "highest_filled_state_shares": {"Si": 0.01, "O": 0.96, "Hf": 0.02, "Pm": 0.01, "Mo": 0.0}, "lowest_empty_state_shares": {"Si": 0.0, "O": 0.38, "Hf": 0.02, "Pm": 0.01, "Mo": 0.59}, "threshold_shift_V": -0.463, "largest_force_left_eV_per_angstrom": 0.162, "dopants": {"Mo": {"effective_coordination_number": 4.06, "oxygen_bond_angstrom": 1.799, "share_of_its_oxygens_on_Si": 0.18, "share_of_its_oxygens_on_Hf": 0.29}, "Pm": {"effective_coordination_number": 5.78, "oxygen_bond_angstrom": 2.394, "share_of_its_oxygens_on_Si": 0.26, "share_of_its_oxygens_on_Hf": 0.48}}, "Si_O_Si_bridges": 45, "oxygens_on_one_Si": 6, "O_O_bonds": 0}, "structure_from_the_learned_potentials": {"cell_angstrom": [10.5, 10.5, 30.0], "elements": "Si O Si O O O O O O Si O O Si O O O Si O O O Si O O O Si O O O O O Si O Si Si Si Si Si Si O O O O O Si Si O O O Si O O Si O Si Si O O Si O Si O O O O Si O O O O O Si O O O O Hf O O O O Hf O O Hf O Hf Hf O O O O O Hf O Hf O Hf O Hf Hf Hf O Hf O Hf O Hf O Hf O O Hf O O Hf O Hf O O O O O O Hf Hf Hf Hf O O O O Hf O O O O O O O O O Hf O O O O O O O Pm O O Mo O O O Mo Mo O Pm O Pm Mo O O O O O O Pm", "tags": "11010110011110111000000011111010111100011100100100101001100110111001000112222112122212121111211211121212221122211211221112111221122222221111221211111111111111111111111111", "positions_angstrom": [[7.069, 5.382, 11.568], [8.05, 4.132, 11.858], [9.562, 9.841, 6.474], [0.067, 6.78, 11.741], [8.583, 8.67, 5.866], [1.269, 1.593, 11.895], [3.532, 2.993, 11.487], [3.155, 3.699, 8.029], [9.185, 4.072, 5.769], [3.716, 6.905, 10.913], [2.245, 10.394, 10.136], [0.187, 9.508, 11.496], [7.609, 7.616, 9.671], [2.905, 9.26, 7.762], [3.734, 8.232, 10.009], [5.643, 3.218, 9.816], [2.504, 9.014, 9.315], [1.441, 1.63, 7.465], [7.373, 2.01, 5.949], [2.531, 6.176, 7.479], [7.741, 3.559, 6.4], [5.068, 5.57, 7.759], [2.299, 7.861, 5.538], [6.284, 1.317, 8.22], [1.477, 0.019, 11.579], [1.416, 2.897, 9.75], [9.168, 7.932, 9.912], [5.534, 4.755, 11.879], [5.392, 0.644, 15.497], [8.574, 0.166, 7.491], [9.645, 1.778, 14.416], [7.752, 3.458, 8.056], [6.351, 7.956, 12.228], [6.939, 2.512, 9.121], [5.127, 3.24, 11.361], [7.766, 2.508, 11.914], [7.122, 0.737, 6.964], [2.515, 6.272, 5.861], [0.587, 4.054, 7.485], [2.452, 9.955, 12.754], [6.152, 2.275, 12.201], [3.628, 5.631, 9.895], [2.121, 0.061, 5.561], [1.067, 1.28, 5.896], [1.15, 5.797, 12.444], [4.037, 5.784, 5.385], [10.129, 0.573, 5.562], [1.235, 8.028, 9.623], [3.575, 5.255, 8.313], [0.416, 9.106, 6.986], [7.25, 6.042, 10.066], [7.108, 8.424, 6.565], [1.213, 4.291, 11.842], [5.492, 5.781, 6.198], [1.964, 9.177, 6.436], [8.697, 1.852, 13.052], [6.31, 8.946, 13.438], [1.657, 3.068, 8.201], [7.347, 8.009, 8.124], [1.896, 2.954, 11.273], [6.782, 8.516, 10.752], [6.373, 9.893, 6.406], [4.891, 7.202, 11.99], [2.572, 6.55, 12.023], [0.032, 8.066, 10.724], [0.985, 2.749, 5.187], [1.237, 5.369, 5.313], [7.935, 2.035, 10.342], [6.233, 7.219, 5.932], [6.572, 4.59, 5.872], [0.334, 4.105, 5.884], [0.273, 0.627, 14.463], [7.857, 5.39, 17.251], [2.343, 8.161, 22.993], [0.58, 3.228, 24.808], [4.092, 7.047, 23.279], [5.838, 5.641, 22.794], [2.147, 9.282, 18.964], [4.565, 7.754, 17.466], [7.596, 0.421, 24.745], [5.787, 5.338, 20.701], [4.088, 3.232, 24.806], [0.587, 0.418, 24.751], [4.086, 1.796, 23.281], [2.312, 4.11, 19.071], [0.592, 7.044, 23.286], [9.492, 0.391, 20.663], [7.584, 3.23, 24.804], [5.742, 1.8, 19.124], [0.536, 6.806, 21.145], [4.104, 9.606, 20.592], [6.462, 9.546, 19.537], [9.334, 4.38, 24.381], [10.211, 8.224, 17.369], [5.764, 0.492, 20.635], [2.33, 0.384, 22.796], [7.604, 7.986, 19.494], [9.337, 6.709, 19.146], [5.899, 6.034, 17.407], [2.334, 4.379, 24.381], [2.362, 0.173, 20.599], [5.836, 2.912, 22.986], [2.326, 5.413, 20.683], [4.085, 5.671, 24.747], [0.582, 1.794, 23.279], [4.098, 8.479, 24.808], [9.317, 5.303, 20.638], [5.835, 6.85, 19.364], [5.837, 4.381, 24.375], [7.592, 8.48, 24.806], [5.843, 8.164, 22.984], [3.978, 2.87, 19.259], [2.316, 1.536, 19.111], [9.335, 5.64, 22.8], [0.697, 2.912, 19.414], [9.768, 1.361, 18.872], [9.345, 9.632, 24.377], [9.346, 8.162, 22.992], [4.006, 1.609, 21.096], [3.546, 8.123, 14.608], [7.644, 6.847, 21.185], [0.597, 8.477, 24.813], [3.901, 2.508, 17.127], [0.51, 8.088, 19.54], [3.833, 8.017, 19.314], [7.587, 1.796, 23.275], [5.845, 9.629, 24.376], [0.608, 4.27, 20.984], [2.196, 6.802, 19.199], [5.84, 0.387, 22.794], [7.583, 5.673, 24.753], [7.592, 7.047, 23.28], [4.089, 0.421, 24.749], [2.333, 2.908, 22.996], [9.341, 0.387, 22.789], [2.328, 5.636, 22.798], [5.511, 6.246, 15.477], [6.44, 3.222, 16.225], [0.738, 2.933, 16.995], [3.995, 6.805, 21.1], [0.586, 5.669, 24.758], [2.344, 9.63, 24.381], [0.652, 9.577, 20.962], [9.334, 2.914, 22.988], [9.591, 4.042, 19.019], [0.779, 8.477, 14.789], [9.172, 9.251, 19.57], [5.385, 4.461, 18.588], [10.462, 3.272, 14.452], [0.176, 0.261, 16.806], [8.72, 7.272, 15.228], [7.378, 7.798, 17.413], [2.218, 9.318, 14.507], [10.47, 5.548, 16.569], [7.662, 1.254, 21.097], [7.276, 6.626, 12.575], [0.875, 4.215, 15.778], [4.994, 2.355, 15.753], [8.914, 1.58, 15.858], [7.711, 2.99, 18.3], [0.608, 1.632, 21.116], [5.735, 8.814, 15.616], [9.065, 6.866, 16.821], [2.573, 4.557, 15.89], [1.279, 5.643, 14.024], [2.463, 10.379, 15.883], [4.339, 3.202, 14.338], [7.49, 4.312, 20.515], [4.109, 4.229, 20.855], [3.908, 5.611, 14.098]]}, "structure_after_r2SCAN": {"cell_angstrom": [10.5, 10.5, 30.0], "elements": "Si O Si O O O O O O Si O O Si O O O Si O O O Si O O O Si O O O O O Si O Si Si Si Si Si Si O O O O O Si Si O O O Si O O Si O Si Si O O Si O Si O O O O Si O O O O O Si O O O O Hf O O O O Hf O O Hf O Hf Hf O O O O O Hf O Hf O Hf O Hf Hf Hf O Hf O Hf O Hf O Hf O O Hf O O Hf O Hf O O O O O O Hf Hf Hf Hf O O O O Hf O O O O O O O O O Hf O O O O O O O Pm O O Mo O O O Mo Mo O Pm O Pm Mo O O O O O O Pm", "tags": "11010110011110111000000011111010111100011100100100101001100110111001000112222112122212121111211211121212221122211211221112111221122222221111221211111111111111111111111111", "positions_angstrom": [[7.096, 5.48, 11.544], [8.071, 4.232, 11.864], [9.562, 9.841, 6.474], [-0.012, 6.904, 11.636], [8.583, 8.67, 5.866], [1.225, 1.729, 11.86], [3.515, 3.111, 11.479], [3.155, 3.699, 8.029], [9.185, 4.072, 5.769], [3.695, 6.944, 10.911], [2.291, 10.488, 10.129], [0.204, 9.659, 11.476], [7.604, 7.713, 9.684], [2.905, 9.26, 7.762], [3.719, 8.27, 10.012], [5.588, 3.21, 9.779], [2.511, 9.09, 9.326], [1.441, 1.63, 7.465], [7.373, 2.01, 5.949], [2.531, 6.176, 7.479], [7.741, 3.559, 6.4], [5.068, 5.57, 7.759], [2.299, 7.861, 5.538], [6.284, 1.317, 8.22], [1.5, 0.16, 11.561], [1.398, 2.968, 9.741], [9.117, 8.207, 9.905], [5.56, 4.88, 11.718], [4.903, 1.058, 15.263], [8.574, 0.166, 7.491], [9.718, 1.939, 14.31], [7.752, 3.458, 8.056], [6.278, 8.031, 12.232], [6.906, 2.531, 9.115], [5.116, 3.356, 11.337], [7.763, 2.616, 11.899], [7.122, 0.737, 6.964], [2.515, 6.272, 5.861], [0.587, 4.054, 7.485], [2.426, 10.196, 12.791], [6.145, 2.426, 12.221], [3.601, 5.673, 9.887], [2.121, 0.061, 5.561], [1.067, 1.28, 5.896], [1.049, 5.916, 12.34], [4.037, 5.784, 5.385], [10.129, 0.573, 5.562], [1.205, 8.154, 9.603], [3.575, 5.255, 8.313], [0.416, 9.106, 6.986], [7.373, 6.124, 10.055], [7.108, 8.424, 6.565], [1.162, 4.409, 11.781], [5.492, 5.781, 6.198], [1.964, 9.177, 6.436], [8.758, 1.937, 12.964], [6.215, 9.095, 13.378], [1.657, 3.068, 8.201], [7.347, 8.009, 8.124], [1.884, 3.073, 11.259], [6.671, 8.549, 10.725], [6.373, 9.893, 6.406], [4.804, 7.266, 12.058], [2.503, 6.636, 11.986], [-0.004, 8.24, 10.692], [0.985, 2.749, 5.187], [1.237, 5.369, 5.313], [7.9, 2.099, 10.343], [6.233, 7.219, 5.932], [6.572, 4.59, 5.872], [0.334, 4.105, 5.884], [0.385, 0.815, 14.424], [7.611, 5.917, 17.184], [2.122, 8.778, 22.869], [0.359, 3.845, 24.684], [3.871, 7.664, 23.156], [5.617, 6.258, 22.67], [1.894, 9.888, 18.88], [4.37, 8.395, 17.35], [7.375, 1.038, 24.621], [5.548, 5.989, 20.588], [3.867, 3.849, 24.683], [0.366, 1.036, 24.627], [3.865, 2.414, 23.158], [2.09, 4.701, 18.955], [0.371, 7.662, 23.163], [9.254, 0.98, 20.532], [7.363, 3.848, 24.68], [5.537, 2.434, 19.044], [0.315, 7.407, 21.021], [3.914, 10.246, 20.392], [6.388, 10.196, 19.531], [9.114, 4.997, 24.258], [10.024, 8.73, 17.169], [5.562, 1.126, 20.536], [2.11, 1.001, 22.673], [7.421, 8.595, 19.331], [9.133, 7.299, 19.006], [5.713, 6.663, 17.308], [2.113, 4.996, 24.258], [2.134, 0.777, 20.489], [5.615, 3.529, 22.863], [2.106, 6.013, 20.557], [3.864, 6.288, 24.624], [0.361, 2.411, 23.156], [3.877, 9.097, 24.684], [9.107, 5.918, 20.527], [5.621, 7.501, 19.254], [5.616, 4.998, 24.252], [7.371, 9.097, 24.682], [5.622, 8.781, 22.861], [3.752, 3.467, 19.138], [2.086, 2.122, 18.989], [9.114, 6.257, 22.677], [0.458, 3.516, 19.296], [9.522, 1.972, 18.775], [9.124, 10.25, 24.254], [9.125, 8.779, 22.869], [3.767, 2.226, 20.975], [3.299, 8.51, 14.595], [7.451, 7.486, 21.05], [0.376, 9.094, 24.69], [3.754, 3.035, 17.014], [0.296, 8.678, 19.433], [3.605, 8.631, 19.174], [7.366, 2.413, 23.152], [5.624, 10.246, 24.253], [0.397, 4.877, 20.873], [1.985, 7.394, 19.064], [5.618, 1.005, 22.67], [7.362, 6.29, 24.63], [7.371, 7.664, 23.157], [3.868, 1.038, 24.626], [2.112, 3.525, 22.872], [9.12, 1.004, 22.666], [2.107, 6.253, 22.674], [5.306, 6.788, 15.405], [6.401, 3.364, 16.193], [0.522, 3.376, 16.941], [3.775, 7.429, 20.972], [0.365, 6.286, 24.635], [2.122, 10.247, 24.258], [0.411, 10.173, 20.861], [9.113, 3.532, 22.864], [9.361, 4.647, 18.932], [0.572, 8.571, 14.503], [9.02, 9.869, 19.332], [5.196, 5.061, 18.463], [10.476, 3.453, 14.368], [0.023, 0.766, 16.93], [8.494, 7.708, 15.092], [7.178, 8.366, 17.256], [1.857, 9.648, 14.533], [10.167, 5.94, 16.36], [7.456, 1.914, 20.99], [7.24, 6.73, 12.557], [0.684, 4.618, 15.671], [4.839, 2.796, 15.648], [8.919, 1.726, 15.696], [7.4, 3.711, 18.338], [0.367, 2.227, 20.991], [5.375, 9.288, 15.416], [8.868, 7.368, 16.682], [2.348, 5.07, 15.918], [1.092, 5.838, 13.929], [2.052, 10.416, 16.114], [4.292, 3.847, 14.319], [7.25, 4.956, 20.396], [3.895, 4.851, 20.724], [3.604, 6.14, 14.182]]}, "notes_on_the_results": {"known_limit": "Where our DFT code holds a lanthanide's 4f shell in the core, it uses pslibrary's PAW files with an added f projector. That projector was set by agreement with VASP, so a repeat in VASP isn't wholly independent. "}, "run_times": ["melt and quench of 2 cells with the learned potential PET-MAD, 64 runs (170 atoms): 2,472 to 7,018 s each on 4 vCPUs (AMD EPYC, Intel Xeon).", "r²SCAN relaxation in our DFT code, 126 runs (170 atoms): 130 to 1,284 s each on 16 vCPUs (AMD EPYC, Intel Xeon).", "HSE06 single point in our DFT code, 4 runs (170 atoms): 498 to 1,972 s each on 16 vCPUs (AMD EPYC, Intel Xeon)."]}